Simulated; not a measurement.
{"formula": "FeNi2Pt", "space_group": "I4/mmm", "property": "band gap", "method": {"name": "HSE06, without phonons or spin–orbit coupling", "program": "dft", "known_error": "In our tests HSE06 closed several narrow gaps, of up to 0.3 eV, and an optical one of 0.75 eV. A zero can also be false where the real crystal has a lower symmetry."}, "notes": ["The remaining notes are on the crystal's structure and ground state.", "r²SCAN puts the magnetic metals Cr, Fe and Co too low in energy beside many of their compounds, so one that has been made can seem unstable, most of all where that element is among its competing phases.", "r²SCAN can give a metal moments that are too large, or that the real one lacks, and can choose the wrong order."], "structure": {"cell": {"a": 3.666, "c": 7.286}, "sites": [["Fe", "2a", 0, 0, 0], ["Ni", "4d", 0, 0.5, 0.25], ["Pt", "2b", 0, 0, 0.5]], "relaxed_in": "r²SCAN", "starting_structure": "a calculated one from the Alexandria database"}, "values": {"band_gap_eV": 0.0}, "ground_state": {"method": "r²SCAN", "program": "dft", "energy_above_hull_meV_per_atom": 51, "band_gap_eV": 0.0, "band_gap_with_spin_orbit_eV": 0.0, "magnetic_order": "ferromagnetic"}, "notes_on_the_results": {"notes": ["Neither spin has a gap at the Fermi level in HSE06.", "The remaining notes are on the crystal's structure and ground state.", "The crystal lies 51 meV per atom above another structure of this formula, one from Alexandria in space group P4/mmm."]}, "run_times": {"this_property": ["HSE06 single point with band energies (4 atoms, 432 k-points, bands at 9 k-points, spin-polarised): 18 s on 16 vCPUs (Intel Xeon).", "HSE06 single point (4 atoms, 432 k-points, spin-polarised): 15 s on 16 vCPUs (Intel Xeon).", "Together these used 8.8 vCPU-minutes."]}}